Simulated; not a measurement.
{"formula": "CaMg2Ti2O7", "space_group": "Imm2", "property": "spin–orbit splittings at the band edges", "method": {"name": "r²SCAN with spin–orbit coupling", "program": "dft", "known_error": "In our tests on 11 semiconductors with no atom heavier than tellurium, r²SCAN's split-off energies were typically 5% under the measured ones (in Carrier and Wei, arXiv:cond-mat/0403409), while its gaps are usually too narrow, and its spin splittings have had only one test against measurement (Sakano et al., arXiv:1205.3005)."}, "notes": ["The bands, and so the gap, were made self-consistent with spin–orbit coupling, with no atom moved.", "Coordinates of k are in the reciprocal axes of the conventional cell.", "The remaining notes are on the crystal's structure and ground state.", "The gap in r²SCAN is typically 20 to 30% too narrow, by our tests."], "values": {"r²SCAN_gap_without_the_coupling_eV": 2.78, "r²SCAN_gap_with_the_coupling_eV": 2.78, "valence_top_at": "near k = (0.5, 0.33, 0.5)", "conduction_bottom_at": "zone-boundary point k = (0, 1, 0)", "valence_spin_splitting_meV": 0, "valence_spin_splitting_coefficient_α_eV_Å": "under 0.05", "conduction_spin_splitting_meV": 0, "conduction_spin_splitting_coefficient_α_eV_Å": "under 0.05"}, "structure": {"cell": {"a": 3.921, "b": 16.322, "c": 4.128}, "sites": [["Ca", "2a", 0, 0, 0], ["Mg", "4d", 0, 0.2522, 0.3994], ["Ti", "4d", 0, 0.3874, 0.9455], ["O", "2b", 0, 0.5, 0.847], ["O", "4d", 0, 0.1162, 0.387], ["O", "4d", 0, 0.2672, 0.8951], ["O", "4d", 0, 0.3859, 0.3789]], "relaxed_in": "r²SCAN", "starting_structure": "a calculated one from the Alexandria database"}, "ground_state": {"method": "r²SCAN", "program": "dft", "energy_above_hull_meV_per_atom": 67, "magnetic_order": "none"}, "notes_on_the_results": {"notes": ["Without the coupling, neither edge is a threefold level that lies clear of the other bands, so no split-off energy is given.", "Spins at the valence edge: the band's two branches lie within 1 meV of each other. Near the zone-boundary point k = (0.5, 0, 0.5) they have no splitting that is linear in k, or one with a coefficient under 0.05 eV Å.", "Spins at the conduction edge: the band's two branches lie within 1 meV of each other. Near the zone-boundary point k = (0, 1, 0) they have no splitting that is linear in k, or one with a coefficient under 0.05 eV Å. The fit gives about 0.013, which is too small to be resolved here."]}, "run_times": {"this_property": ["r²SCAN+SOC single point with band energies (12 atoms, 64 k-points, with a search for the band edges over many further k-points): 24 s on 16 vCPUs (AMD EPYC)."]}}